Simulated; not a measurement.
{"formula": "K4Ac3NpTe8", "space_group": "R-3m", "property": "orbital make-up of the electronic states", "method": {"name": "r²SCAN+rVV10, with Löwdin's projections of the states", "program": "our DFT code", "known_error": "In our tests on 61 crystals, our DFT code and VASP agreed within 0.05 eV on a centre and 1 point on a share nine times in ten, but another choice of orbitals often changes a share by 10 to 60% of itself, and typically moves a centre by 0.1 eV, or by 0.3 for an early metal's d and 0.7 for a metal's p."}, "notes": ["Our DFT code projects the states on free atoms' orbitals, made orthogonal by Löwdin's method, and our own script averages over energy, so counts and shares are approximate.", "A shell's centre is the mean energy of the middle 80% of its filled states, over all its element's atoms, and its marks are the means around their 10% and 90% points. Its count includes its share of the bonds, so a formally empty shell has one too.", "Energies are from the valence-band top, and states are counted down to −12 eV, or −17 for K 3p, Ac 6d, Np 6d, Te 5s and Te 5p. A shell may have gaps between its marks, so its centre is a mean and needn't be a level. Weight in a distant band can pull a mark far out, and the centre too.", "In reality the 5f states of Np are much changed by spin–orbit coupling and by correlation, which are left out, so their figures are only a rough guide.", "The shares of the highest filled and the lowest empty state are means over any states that are degenerate with them. Those within 0.3 eV can differ, since a flatter band nearby can outweigh that state.", "The rest of the states lies in shells that aren't named, such as most elements' outer s, or in no orbital, as between the atoms. Most metals' empty p shells aren't projected on, so their neighbours' counts and shares take in part of that weight.", "The d shells of Ac and Np are wide enough to take in part of the neighbours' states, so their weight in the filled states can be too high.", "The f shell of Ac is empty in the free atom, so its count is mixed in from other states, and its weight in the filled states depends much on the projection.", "These states are calculated without spin–orbit coupling, which would split Te 5p.", "The remaining notes are on the crystal's structure and ground state.", "A partly filled 5f shell has several states in r²SCAN, and a calculation can end in one that is up to 0.1 eV per atom above the lowest, with another gap and another ranking of the magnetic orders.", "The ground state's moments on neptunium are the spins alone, without the orbital moments that spin–orbit coupling brings. The real moments on neptunium, and their order, may be quite different, or they may vanish.", "With moments on an open 5f shell, the gap in r²SCAN+rVV10 was typically one to two thirds of HSE06's in our tests, both without spin–orbit coupling, which may narrow them.", "With spin–orbit coupling a gap in r²SCAN+rVV10 is usually too narrow, so it needn't be nearer the real one than the gap without.", "r²SCAN+rVV10 can choose the wrong magnetic order, or give one to a crystal that really has none."], "caution": "The crystal's structure or ground state is in some doubt; see the notes after the results.", "values": {"filled_shells": {"K 3p": {"electrons_per_atom": 6.0, "centre_eV": -13.87, "lower_mark_eV": -14.1, "upper_mark_eV": -13.8}, "Ac 6d": {"electrons_per_atom": 1.9, "centre_eV": null, "lower_mark_eV": null, "upper_mark_eV": -1.4}, "Ac 5f": {"electrons_per_atom": 0.4, "centre_eV": -2.37, "lower_mark_eV": -9.9, "upper_mark_eV": -0.9}, "Np 6d": {"electrons_per_atom": 1.9, "centre_eV": null, "lower_mark_eV": null, "upper_mark_eV": -1.5}, "Np 5f": {"electrons_per_atom": 4.2, "centre_eV": -0.53, "lower_mark_eV": -1.4, "upper_mark_eV": -0.2}, "Te 5s": {"electrons_per_atom": 1.7, "centre_eV": -10.11, "lower_mark_eV": -10.4, "upper_mark_eV": -9.9}, "Te 5p": {"electrons_per_atom": 4.7, "centre_eV": -1.73, "lower_mark_eV": -2.7, "upper_mark_eV": -1.0}}, "shares_within_0.3_eV_of_the_valence_band_top_percent": {"Np 5f": 63, "Te 5p": 29, "Ac 6d": 3, "Ac 5f": 2, "the rest": 1}, "shares_within_0.3_eV_of_the_conduction_band_bottom_percent": {"Np 5f": 71, "Ac 6d": 15, "Np 6d": 6, "Te 5p": 3, "the rest": 4}, "shares_of_the_highest_filled_state_percent": {"Np 5f": 50, "Te 5p": 45, "Ac 5f": 4, "the rest": 1}, "shares_of_the_lowest_empty_state_percent": {"Ac 6d": 54, "Np 6d": 26, "Te 5p": 7, "the rest": 12}, "other_spins_edge_below_the_valence_band_top_eV": 0.62, "other_spins_edge_above_the_conduction_band_bottom_eV": 0.14, "top_and_bottom_have_opposite_spins": false}, "structure": {"cell": {"a": 9.535, "c": 24.257}, "sites": [["K", "3a", 0, 0, 0], ["K", "9e", 0.5, 0, 0], ["Ac", "9d", 0.5, 0, 0.5], ["Np", "3b", 0, 0, 0.5], ["Te", "6c", 0, 0, 0.2434], ["Te", "18h", 0.1614, 0.8386, 0.5743]], "relaxed_in": "r²SCAN+rVV10", "starting_structure": "a calculated one from the Alexandria database"}, "ground_state": {"method": "r²SCAN+rVV10", "program": "our DFT code", "energy_above_hull_meV_per_atom": null, "magnetic_order": "ferromagnetic", "kind_of_order_is_decided_in_this_method": false}, "notes_on_the_results": {"notes": ["Part of Ac 6d lies far down, among the s bands, which pull its lower mark down to −10.2 eV, and can pull its centre too, which comes out at −2.90 eV, so neither is given as a value.", "Part of Np 6d lies far down, among the s bands, which pull its lower mark down to −10.0 eV, and can pull its centre too, which comes out at −2.81 eV, so neither is given as a value.", "The highest energy at which K 3p holds most of the states is −13.78 eV, and the next band begins 3.05 eV above that.", "The remaining notes are on the crystal's structure and ground state.", "The magnetic order is undecided, since the lowest states are too close to rank with confidence.", "The gap depends on the order: in r²SCAN+rVV10 and on the same k-points, another state, with opposed spins and no net moment, has a gap that is 0.09 eV wider.", "A run with spin–orbit coupling can settle in several states, so it was started both afresh and from the saved density of a run without the coupling. The start from the density gives the values with the coupling, since it ended 336 meV per Np atom below the fresh start, which had a gap of 0.27 eV. These starts can't rule out a still lower state. Each run that read the density was on our DFT code, and its time includes a repeat of the run that saved it."]}, "run_times": {"this_property": ["Our DFT code, r²SCAN+rVV10 single point with density of states (16 atoms, 4×4×4 k-mesh, 7×7×7 k-mesh for the density of states, spin-polarised): 2.3 min on 16 vCPUs (Intel Xeon)."]}}